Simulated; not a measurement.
{"formula": "CaPd6Au5", "space_group": "Immm", "property": "plasma frequency and Fermi velocity", "method": {"name": "r²SCAN", "program": "The DFT code and BoltzTraP2 26.3.1", "known_error": "In our tests on 28 metals, its plasma frequencies missed the measured ones by 13% in the median and were mostly too high, most of all in the magnets Fe and FeSn, at 1.7 and 2.6 times the measured."}, "notes": ["BoltzTraP2 interpolated the bands from 1272 irreducible k-points. The sums over the Fermi surface are at 300 K, without spin–orbit coupling. The plasma frequency is Drude's, unscreened. All electrons are taken to have one mean free path λ, which isn't calculated. Correlations that make electrons heavier are left out."], "values": {"plasma_frequency_eV": 4.62, "rms_fermi_velocity_1e5_m_per_s": 7.12, "resistivity_times_mean_free_path_1e-16_ohm_m2": 17.2, "lowest_plasma_frequency_eV": 4.24, "highest_plasma_frequency_eV": 5.14, "resistivity_times_mean_free_path_along_best_axis_1e-16_ohm_m2": 14.1, "resistivity_times_mean_free_path_along_worst_axis_1e-16_ohm_m2": 20.1}, "structure": {"cell": {"a": 4.288, "b": 7.359, "c": 12.735}, "sites": [["Ca", "2a", 0, 0, 0], ["Pd", "4h", 0, 0.2362, 0.5], ["Pd", "8l", 0, 0.257, 0.1698], ["Au", "2d", 0.5, 0, 0.5], ["Au", "4i", 0, 0, 0.3296], ["Au", "4j", 0.5, 0, 0.1622]], "relaxed_in": "r²SCAN", "starting_structure": "a calculated one from the Alexandria database"}, "ground_state": {"method": "r²SCAN", "program": "dft", "energy_above_hull_meV_per_atom": 18, "magnetic_order": "none"}, "notes_on_the_results": {"notes": ["The plasma frequency is 5.14 eV along b, 4.43 along c and 4.24 along a, with a root mean square of 4.62. On their own k-mesh, these sums have 0.27 states per eV and atom at the Fermi level.", "The resistivity times λ is 14.1 × 10⁻¹⁶ Ω m² along b, 18.8 along c and 20.1 along a, with a harmonic mean of 17.2."]}, "run_times": {"this_property": ["r²SCAN single point with band energies, 8 runs (12 atoms, 243 k-points): from 9 s (bands at 77 k-points) to 69 s (bands at 636 k-points) on 16 vCPUs, summing to 4.9 min.", "BoltzTraP2, band interpolation and Boltzmann transport, 4 runs (12 atoms, 8 bands): from 10 s (77 irreducible k-points) to 17 s (1,272 irreducible k-points) on 4 vCPUs (AMD EPYC), summing to 53 s.", "Together these used 82 vCPU-minutes."]}}